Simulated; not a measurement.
{"formula": "C9H14N3O10S3Tb", "space_group": "P-1", "property": "band gap", "method": {"name": "HSE06, without phonons or spin–orbit coupling", "program": "our DFT code", "known_error": "In our tests on crystals other than halides to which it gave 4 to 6 eV, HSE06 missed 14 measured band gaps by 0.4 eV on average, nearly always too narrow, and 28 edges of absorption by as much, either way."}, "notes": ["Real 4f levels can lie within the gap, and absorb light below it.", "Coordinates of k are in the reciprocal axes of the conventional cell.", "The remaining notes are on the crystal's structure and ground state.", "Tb is calculated as trivalent, with its 4f electrons held in the core, so their moment and levels are left out. Its PAW file is pslibrary's, regenerated with an added f projector that was set by agreement with VASP."], "values": {"band_gap_eV": 4.48, "gap_type": "indirect, but nearly direct", "valence_top_at": "zone-boundary point k = (0.5, 0.5, −0.5)", "conduction_bottom_at": "zone-boundary point k = (0, 0.5, 0)", "least_direct_gap_eV": 4.5, "least_direct_gap_at": "zone-boundary point k = (0, 0.5, −0.5)"}, "structure": {"cell": {"a": 8.25, "b": 8.846, "c": 11.478, "alpha": 100.05, "beta": 98.95, "gamma": 95.6}, "sites": [["N", "2i", 0.1167, 0.0453, 0.3201], ["N", "2i", 0.1125, 0.8892, 0.5888], ["N", "2i", 0.1235, 0.1394, 0.7074], ["H", "2i", -0.0028, 0.4266, 0.7307], ["H", "2i", 0.005, 0.7966, 0.9741], ["H", "2i", 0.0703, 0.2498, 0.16], ["H", "2i", 0.0793, 0.5103, 0.1378], ["H", "2i", 0.2166, 0.7396, 0.4975], ["H", "2i", 0.2034, 0.0868, 0.096], ["H", "2i", 0.2187, 0.8365, 0.8728], ["H", "2i", 0.3651, 0.2099, 0.4308], ["H", "2i", 0.3325, -0.0068, 0.038], ["H", "2i", 0.3423, 0.6518, 0.5582], ["H", "2i", 0.3569, 0.3284, 0.6777], ["H", "2i", 0.3701, 0.956, 0.8586], ["H", "2i", 0.4108, 0.4064, 0.4987], ["H", "2i", 0.436, 0.7016, 0.3311], ["Tb", "2i", 0.4731, 0.3293, 0.0838], ["C", "2i", -0.0062, 0.4052, 0.8212], ["C", "2i", 0.0292, 0.9059, 0.2771], ["C", "2i", 0.0387, 0.1434, 0.3862], ["C", "2i", 0.1686, 0.435, 0.8938], ["C", "2i", 0.189, 0.0302, 0.6409], ["C", "2i", 0.334, 0.3256, 0.4236], ["C", "2i", 0.3776, 0.3585, 0.3074], ["C", "2i", 0.4524, 0.2556, 0.7], ["C", "2i", 0.485, 0.2701, 0.8341], ["O", "2i", 0.0074, 0.8296, 0.8978], ["O", "2i", 0.2132, 0.3508, 0.9674], ["O", "2i", 0.2539, 0.5509, 0.8743], ["O", "2i", 0.27, 0.3634, 0.218], ["O", "2i", 0.2902, 0.6625, 0.4782], ["O", "2i", 0.3206, 0.0877, 0.092], ["O", "2i", 0.3399, 0.8608, 0.887], ["O", "2i", 0.4624, 0.5951, 0.1036], ["O", "2i", 0.4594, 0.1592, 0.8858], ["O", "2i", 0.4697, 0.6265, 0.6994], ["S", "2i", 0.1244, 0.3344, 0.4447], ["S", "2i", 0.129, 0.7774, 0.1881], ["S", "2i", 0.3916, 0.062, 0.6176]], "relaxed_in": "r²SCAN+rVV10", "starting_structure": "a measured one from the Crystallography Open Database"}, "ground_state": {"method": "r²SCAN+rVV10", "program": "our DFT code", "energy_above_hull_meV_per_atom": 143, "band_gap_eV": 3.61, "magnetic_order_without_4f_moments": "none"}, "notes_on_the_results": {"notes": ["The remaining notes are on the crystal's structure and ground state.", "Its volume ends 6% smaller than in the measured structure from which it began. The calculation leaves out thermal and zero-point expansion.", "Tb's filled 4f level can really lie above the anions' bands, and narrow the gap greatly. Tb₂O₃'s measured optical gap is 3.8 eV (quoted by Gillen et al., arXiv:1208.0503), while in our test HSE06 gave 5.1 with Tb's 4f shell frozen."]}, "run_times": {"this_property": ["Our DFT code, HSE06 single point with band energies (80 atoms, 8 k-points, bands at 4 k-points): 6.9 min on 32 vCPUs (AMD EPYC)."]}}